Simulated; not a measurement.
{"formula": "Y2Pt4CuAs3", "space_group": "P-4m2", "property": "electric field gradients and quadrupole couplings", "method": {"name": "r²SCAN", "program": "dft", "known_error": "In our tests on 74 crystals, 83 quadrupole couplings of various elements lay typically 10% from the measured ones, and within 25% four times in five, though small ones can be far off."}, "notes": ["The gradients are for atoms at rest. Vzz is the tensor's principal value of largest size. A coupling is the size of eQVzz/h, for the isotope's tabulated quadrupole moment Q (Stone, IAEA, INDC(NDS)-0833, 2021). A site's number counts its element's sites in the structure's order.", "Spin–orbit coupling is left out, which can move the gradients at and beside Pt. In our tests it moved some heavy elements' by next to nothing, and Bi's in Bi₂Se₃ by over half."], "caution": "Some of these results are doubtful; see the notes after them.", "values": {"sites": {"Y": {"Vzz_1e21_V_per_m2": 1.22, "asymmetry": 0.82}, "Pt1": {"Vzz_1e21_V_per_m2": null}, "Pt2": {"Vzz_1e21_V_per_m2": null}, "Pt3": {"Vzz_1e21_V_per_m2": null}, "Cu": {"Vzz_1e21_V_per_m2": 1.1, "asymmetry": 0.0, "Vzz_axis": "along c", "isotope": "63Cu", "quadrupole_coupling_size_MHz": 5.85, "highest_NQR_line_MHz": 2.93}, "As1": {"Vzz_1e21_V_per_m2": 0.4, "asymmetry": 0.0, "isotope": "75As", "quadrupole_coupling_size_MHz": 3.0, "highest_NQR_line_MHz": 1.5}, "As2": {"Vzz_1e21_V_per_m2": -2.27, "asymmetry": 0.34, "isotope": "75As", "quadrupole_coupling_size_MHz": 17.1, "highest_NQR_line_MHz": 8.7}}}, "structure": {"cell": {"a": 4.274, "c": 10.022}, "sites": [["Y", "2g", 0, 0.5, 0.2464], ["Pt", "1a", 0, 0, 0], ["Pt", "1b", 0.5, 0.5, 0], ["Pt", "2g", 0, 0.5, 0.6256], ["Cu", "1c", 0.5, 0.5, 0.5], ["As", "1d", 0, 0, 0.5], ["As", "2g", 0, 0.5, 0.8634]], "relaxed_in": "r²SCAN", "starting_structure": "a guess, made by putting other elements into a known structure and scaling its cell"}, "ground_state": {"method": "r²SCAN", "program": "dft", "energy_above_hull_meV_per_atom": 150, "magnetic_order": "none"}, "notes_on_the_results": {"notes": ["In 10²¹ V/m², Vzz comes out as −0.69 (asymmetry 0.00) at Pt1, −1.95 (asymmetry 0.00) at Pt2 and +9.93 (asymmetry 0.07) at Pt3. That isn't given as a value, since it's what is left of large parts that cancel, on which our codes have disagreed.", "By Löwdin's projections, Cu's d orbitals hold 9.76 electrons, and dxy + dx²−y² − (dxz + dyz)/2 − dz² is −0.01, with z along the axis of Vzz. These counts move charge from anions to cations, so they compare only between sites with like neighbours, and to about 0.03 electron. A positive imbalance makes Vzz more positive, but uneven p orbitals, which aren't counted, often outweigh it.", "At Y, As1 and As2, a coarser mesh of k-points may change the gradient by up to a quarter, or by 0.04 × 10²¹ V/m² where it is small.", "Where the asymmetry is near 1, Vzz's sign and axis say little."]}, "run_times": {"this_property": ["r²SCAN single point with electric field gradients (10 atoms, 2,250 k-points): 34 s on 16 vCPUs (AMD EPYC).", "r²SCAN single point with electric field gradients (10 atoms, 1,024 k-points): 85 s on 4 vCPUs (Intel Xeon).", "r²SCAN single point (10 atoms, 486 k-points): 50 s on 4 vCPUs (AMD EPYC).", "Together these used 18 vCPU-minutes."]}}